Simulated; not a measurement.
{"formula": "La(CN2)F", "space_group": "Cmcm", "property": "band gap", "method": {"name": "HSE06, without phonons or spin–orbit coupling, but for the values that name the coupling", "program": "dft", "known_error": "In our tests on 150 semiconductors to which it gave 1 to 4 eV, HSE06 missed the measured gap by 0.3 eV on average, and was up to about 1 eV too narrow in ionic ones."}, "notes": ["Coordinates of k are in the reciprocal axes of the conventional cell."], "values": {"band_gap_eV": 3.95, "gap_type": "direct", "valence_top_at": "zone-boundary point k = (0, 1, 0)", "conduction_bottom_at": "zone-boundary point k = (0, 1, 0)", "least_direct_gap_eV": 3.95, "band_gap_with_spin_orbit_eV": 3.96}, "structure": {"cell": {"a": 3.876, "b": 8.735, "c": 7.841}, "sites": [["La", "4c", 0, 0.2774, 0.25], ["C", "4a", 0, 0, 0], ["N", "8f", 0, 0.1316, 0.5525], ["F", "4c", 0, 0.5822, 0.25]], "relaxed_in": "r²SCAN", "starting_structure": "a calculated one from the Materials Project"}, "ground_state": {"method": "r²SCAN", "program": "dft", "energy_above_hull_meV_per_atom": 0, "band_gap_eV": 3.12, "magnetic_order": "none"}, "notes_on_the_results": {"notes": ["The gap with spin–orbit coupling is HSE06's, plus the 0.01 eV that the coupling adds to the gap in r²SCAN on this structure."]}, "run_times": {"this_property": ["HSE06 single point with band energies (10 atoms, 75 k-points, bands at 1 k-point): 27 s on 16 vCPUs (Intel Xeon).", "r²SCAN+SOC single point with band energies (10 atoms, 80 k-points, with a search for the band edges): 18 s on 16 vCPUs (AMD EPYC).", "Together these used 12 vCPU-minutes.", "Of these, the runs added for a study of the band edges with spin–orbit coupling used 4.8 vCPU-minutes."]}}